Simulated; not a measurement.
{"formula": "Ba2TaNb4O9", "space_group": "P4/mmm", "property": "electric field gradients and quadrupole couplings", "method": {"name": "r²SCAN", "program": "dft", "known_error": "In our tests on 74 crystals, 83 quadrupole couplings of various elements lay typically 10% from the measured ones, and within 25% four times in five, though small ones can be far off."}, "notes": ["The gradients are for atoms at rest. Vzz is the tensor's principal value of largest size. A coupling is the size of eQVzz/h, for the isotope's tabulated quadrupole moment Q (Stone, IAEA, INDC(NDS)-0833, 2021). A site's number counts its element's sites in the structure's order.", "Spin–orbit coupling is left out, which can move the gradients at and beside Ta. In our tests it moved some heavy elements' by next to nothing, and Bi's in Bi₂Se₃ by over half."], "caution": "Some of these results are doubtful; see the notes after them.", "values": {"sites": {"Ba": {"Vzz_1e21_V_per_m2": -0.53, "asymmetry": 0.0, "isotope": "137Ba", "quadrupole_coupling_size_MHz": 3.04, "highest_NQR_line_MHz": 1.52}, "Ta": {"Vzz_1e21_V_per_m2": -34.7, "asymmetry": 0.0, "isotope": "181Ta", "quadrupole_coupling_size_MHz": 2663, "highest_NQR_line_MHz": 571}, "Nb1": {"Vzz_1e21_V_per_m2": -17.6, "asymmetry": 0.2, "Vzz_axis": "at right angles to c", "isotope": "93Nb", "quadrupole_coupling_size_MHz": 136, "highest_NQR_line_MHz": 22.7}, "Nb2": {"Vzz_1e21_V_per_m2": -6.13, "asymmetry": 0.0, "Vzz_axis": "along c (towards a neighbouring O)", "isotope": "93Nb", "quadrupole_coupling_size_MHz": 47.4, "highest_NQR_line_MHz": 7.9}, "O1": {"Vzz_1e21_V_per_m2": -1.27, "asymmetry": 0.0, "isotope": "17O", "quadrupole_coupling_size_MHz": 0.783, "highest_NQR_line_MHz": 0.235}, "O2": {"Vzz_1e21_V_per_m2": 3.31, "asymmetry": 0.77, "isotope": "17O", "quadrupole_coupling_size_MHz": 2.05, "highest_NQR_line_MHz": 0.563}, "O3": {"Vzz_1e21_V_per_m2": 0.89, "asymmetry": 0.0, "isotope": "17O", "quadrupole_coupling_size_MHz": 0.551, "highest_NQR_line_MHz": 0.165}, "O4": {"Vzz_1e21_V_per_m2": 0.89, "asymmetry": 0.24, "isotope": "17O", "quadrupole_coupling_size_MHz": 0.549, "highest_NQR_line_MHz": 0.163}}}, "structure": {"cell": {"a": 4.176, "c": 12.268}, "sites": [["Ba", "2g", 0, 0, 0.172], ["Ta", "1c", 0.5, 0.5, 0], ["Nb", "2e", 0, 0.5, 0.5], ["Nb", "2h", 0.5, 0.5, 0.3381], ["O", "1b", 0, 0, 0.5], ["O", "2f", 0, 0.5, 0], ["O", "2h", 0.5, 0.5, 0.1593], ["O", "4i", 0, 0.5, 0.3274]], "relaxed_in": "r²SCAN", "starting_structure": "a calculated one, made by putting other elements into a structure from the Materials Project or the Crystallography Open Database and relaxing it with the learned potential PET-OMat"}, "ground_state": {"method": "r²SCAN", "program": "dft", "energy_above_hull_meV_per_atom": 0, "magnetic_order": "none"}, "notes_on_the_results": {"notes": ["By Löwdin's projections, Nb1's d orbitals hold 3.88 electrons, and dxy + dx²−y² − (dxz + dyz)/2 − dz² is −0.95, with z along the axis of Vzz; Nb2's d orbitals hold 3.69 electrons, and dxy + dx²−y² − (dxz + dyz)/2 − dz² is −0.56, with z along the axis of Vzz. These counts move charge from anions to cations, so they compare only between sites with like neighbours, and to about 0.03 electron. A positive imbalance makes Vzz more positive, but uneven p orbitals, which aren't counted, often outweigh it.", "At Ba, Ta, O1, O2, O3 and O4, a coarser mesh of k-points may change the gradient by up to a quarter, or by 0.04 × 10²¹ V/m² where it is small."]}, "run_times": {"this_property": ["r²SCAN single point with electric field gradients (16 atoms, 864 k-points): 12 s on 16 vCPUs (AMD EPYC).", "r²SCAN single point with electric field gradients (16 atoms, 392 k-points): 26 s on 4 vCPUs (AMD EPYC).", "r²SCAN single point (16 atoms, 392 k-points): 33 s on 4 vCPUs (AMD EPYC).", "Together these used 7.1 vCPU-minutes."]}}